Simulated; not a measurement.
{"formula": "BaSrMgSb2", "space_group": "Cmc2_1", "property": "electric field gradients and quadrupole couplings", "method": {"name": "r²SCAN+rVV10", "program": "dft", "known_error": "In our tests on 74 crystals, 83 quadrupole couplings of various elements lay typically 10% from the measured ones, and within 25% four times in five, though small ones can be far off."}, "notes": ["The gradients are for atoms at rest. Vzz is the tensor's principal value of largest size. A coupling is the size of eQVzz/h, for the isotope's tabulated quadrupole moment Q (Stone, IAEA, INDC(NDS)-0833, 2021). A site's number counts its element's sites in the structure's order.", "Spin–orbit coupling is left out, which can move the gradients at and beside Sb. In our tests it moved some heavy elements' by next to nothing, and Bi's in Bi₂Se₃ by over half.", "The remaining notes are on the crystal's structure and ground state.", "Without spin–orbit coupling, a narrow gap in r²SCAN+rVV10 of a compound of Sb, Te, Hg or Tl can be too wide as well as too narrow.", "With spin–orbit coupling a gap in r²SCAN+rVV10 is usually too narrow, so it needn't be nearer the real one than the gap without."], "caution": "Some of these results are doubtful; see the notes after them.", "values": {"sites": {"Ba": {"Vzz_1e21_V_per_m2": 6.72, "asymmetry": 0.38, "isotope": "137Ba", "quadrupole_coupling_size_MHz": 38.4, "highest_NQR_line_MHz": 19.6}, "Sr": {"Vzz_1e21_V_per_m2": 3.17, "asymmetry": 0.12, "isotope": "87Sr", "quadrupole_coupling_size_MHz": 23.4, "highest_NQR_line_MHz": 3.89}, "Mg": {"Vzz_1e21_V_per_m2": -0.75, "asymmetry": 0.96, "isotope": "25Mg", "quadrupole_coupling_size_MHz": 3.6, "highest_NQR_line_MHz": 0.959}, "Sb1": {"Vzz_1e21_V_per_m2": -8.98, "asymmetry": 0.01, "Vzz_axis": "at 81° to its shortest bond (to Mg)", "isotope": "121Sb", "quadrupole_coupling_size_MHz": 118, "highest_NQR_line_MHz": 35.4}, "Sb2": {"Vzz_1e21_V_per_m2": 10.0, "asymmetry": 0.64, "Vzz_axis": "at 40° to its shortest bond (to Mg)", "isotope": "121Sb", "quadrupole_coupling_size_MHz": 131, "highest_NQR_line_MHz": 36.9}}}, "structure": {"cell": {"a": 4.859, "b": 18.619, "c": 7.819}, "sites": [["Ba", "4a", 0, 0.2013, 0], ["Sr", "4a", 0, 0.0248, 0.3027], ["Mg", "4a", 0, 0.4072, 0.1441], ["Sb", "4a", 0, 0.1652, 0.5544], ["Sb", "4a", 0, 0.4401, 0.5157]], "relaxed_in": "r²SCAN+rVV10", "starting_structure": "a calculated one, made by putting other elements into a structure from the Materials Project or the Crystallography Open Database and relaxing it with the learned potential PET-OMat"}, "ground_state": {"method": "r²SCAN+rVV10", "program": "dft", "energy_above_hull_meV_per_atom": 0, "magnetic_order": "none"}, "notes_on_the_results": {"notes": ["By Löwdin's projections, Sb1's p orbital along the axis of Vzz holds 1.47 electrons, and the two across it 1.43 each on average; Sb2's p orbital along the axis of Vzz holds 1.40 electrons, and the two across it 1.42 each on average. These counts move charge from anions to cations, so they compare only between sites with like neighbours, and to about 0.03 electron. In our tests an imbalance of under 0.2 electron followed the gradient poorly.", "Where the asymmetry is near 1, Vzz's sign and axis say little."]}, "run_times": {"this_property": ["r²SCAN+rVV10 single point with electric field gradients (10 atoms, 144 k-points): 32 s on 4 vCPUs (AMD EPYC).", "r²SCAN+rVV10 single point (10 atoms, 144 k-points): 41 s on 4 vCPUs (AMD EPYC).", "Together these used 4.9 vCPU-minutes."]}}